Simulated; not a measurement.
{"material": "amorphous Ge₁₆Si₁₁P₆Se₆₇", "nominal_atomic_percent": {"Ge": 16.0, "P": 6.0, "Se": 67.0, "Si": 11.0}, "how_its_cells_were_made": "A learned potential (a NEP) cooled 6 melts of about 100 atoms (starting temperature 1200 K) at 0.7 K/ps, under 0.3 GPa, and another, PET-MAD, annealed them. VASP, in r²SCAN+rVV10 without spin, then relaxed each glass's atoms and volume at 0 K. The melts were cooled under a load, which was chosen to bring six trial glasses near their measured densities. So fast a quench leaves more disorder than a real glass has, and the composition may really crystallise or unmix.", "cell": "Number 6 of 6. One cell's values scatter about the glass's.", "atoms_in_the_cell": {"Ge": 16, "P": 6, "Se": 67, "Si": 11}, "structure": {"method": "A learned potential's quench, last relaxed in r²SCAN+rVV10 by our DFT code.", "cubic_cell_side_angstrom": 14.579, "positions_angstrom": {"Ge": [[14.25, 5.54, 1.91], [3.65, 11.5, 5.92], [5.59, 0.57, 10.9], [13.54, 4.75, 13.01], [8.43, 11.55, 3.25], [3.97, 11.86, 9.47], [5.37, 6.23, 11.61], [12.76, 1.49, 11.86], [12.72, 0.86, 5.64], [7.01, 4.93, 2.37], [13.01, 8.66, 9.79], [6.69, 2.63, 8.1], [4.77, 4.48, 13.92], [4.45, 5.38, 8.28], [8.31, 4.14, 5.11], [11.34, 6.82, 0.49]], "P": [[2.39, 10.6, 1.32], [4.51, 1.8, 7.76], [10.23, 0.66, 13.65], [13.34, 3.33, 9.52], [0.78, 6.86, 5.15], [11.17, 14.28, 8.82]], "Se": [[11.5, 1.56, 7.52], [8.89, 3.57, 2.86], [11.04, 0.72, 1.24], [1.24, 9.31, 14.37], [11.84, 10.0, 6.12], [9.32, 7.84, 1.19], [2.96, 0.57, 1.21], [12.24, 10.23, 13.86], [5.46, 12.77, 11.09], [2.17, 9.69, 5.54], [8.74, 13.54, 13.99], [11.94, 5.04, 1.95], [0.44, 1.53, 5.8], [5.77, 8.64, 4.82], [14.47, 4.87, 10.83], [2.33, 13.38, 6.5], [7.0, 10.35, 1.8], [8.8, 7.06, 11.17], [3.44, 5.63, 10.41], [8.47, 8.62, 7.91], [0.53, 5.94, 14.34], [11.77, 14.02, 12.47], [6.66, 8.04, 10.76], [13.42, 2.54, 13.88], [0.89, 3.69, 2.78], [5.11, 3.75, 1.54], [10.47, 11.53, 2.09], [9.68, 13.01, 7.55], [3.72, 11.76, 14.44], [14.35, 1.34, 10.13], [7.38, 6.61, 0.72], [10.07, 7.29, 4.72], [11.79, 6.82, 8.9], [14.53, 7.55, 3.17], [2.86, 6.13, 4.53], [2.78, 3.37, 13.27], [4.27, 6.78, 13.65], [11.51, 6.04, 12.85], [12.3, 13.3, 4.74], [12.96, 12.9, 8.4], [9.97, 5.46, 6.2], [6.52, 4.28, 12.3], [6.33, 5.32, 4.63], [8.06, 2.07, 6.24], [3.75, 8.86, 1.88], [1.97, 12.96, 8.79], [0.02, 8.18, 11.52], [3.82, 1.81, 9.95], [11.11, 9.99, 10.29], [7.61, 1.22, 9.81], [5.74, 0.99, 13.26], [3.24, 9.9, 10.68], [12.5, 8.83, 1.17], [8.03, 13.89, 3.16], [14.15, 5.16, 6.01], [0.09, 12.81, 0.54], [0.07, 11.85, 11.6], [4.62, 12.17, 3.85], [11.37, 3.02, 10.67], [0.03, 9.8, 8.44], [12.1, 2.57, 4.12], [5.3, 11.27, 7.6], [2.18, 14.46, 12.42], [3.47, 3.63, 6.97], [8.29, 10.89, 5.51], [3.94, 7.62, 7.78], [6.79, 4.98, 8.47]], "Si": [[3.71, 7.99, 5.56], [5.2, 10.07, 3.15], [9.72, 9.16, 6.07], [2.2, 13.45, 14.46], [14.41, 10.99, 13.73], [11.62, 12.24, 6.68], [10.02, 8.14, 9.52], [14.21, 3.32, 4.63], [9.59, 13.58, 1.54], [3.49, 1.28, 13.66], [0.97, 10.01, 10.52]]}}, "density": {"method": "The volume that VASP's r²SCAN+rVV10 gave after the learned potential's quench.", "known_error": "It was about 4% under the measured density in 32 chalcogenide glasses and films.", "g_per_cm3": 3.72}, "thermal_conductivity": {"method": "Calculated by the harmonic theory of Allen and Feldman, in r²SCAN+rVV10 without spin, by our plane-wave PAW DFT code. That relaxed the cell's atoms again at its volume, to 0.003 eV/Å, and found its force constants by perturbation theory, at 300 eV and Γ. They were interpolated to 4×4×4 wavevectors, with the long-ranged forces of the Born charges. A mode's diffusivity sums its couplings to the others by the heat flux, and we gave that sum's delta function a Gaussian's standard deviation of 0.45 meV, which is four spacings of the lower half of the modes. The modes have Bose–Einstein statistics, and the structure is frozen at every temperature. Anharmonicity, the long free paths of sound waves, any electrons' heat and a film's interfaces are left out.", "known_error": "It usually reads low, and it failed its check on changes. For about 35 chalcogenide glasses and films at room temperature, it gave a median of about 0.75 of the measured value, and 0.6 to 1.15 for eight in ten. Most bulk selenides read about 0.7, as did Ge₂Sb₂Te₅, the best-measured film, while one laboratory's films and two Te-rich glasses mostly read high. It followed the changes among bulk Ge–Ga–Se glasses, but among like tellurides it did worse than assuming none. Other temperatures are unchecked, and many such glasses soften or crystallise below 600 K.", "at_300_k_w_per_m_k": 0.137, "along_x_y_and_z_at_300_k_w_per_m_k": [0.116, 0.159, 0.138], "by_temperature_w_per_m_k": {"100 K": 0.122, "150 K": 0.13, "200 K": 0.134, "250 K": 0.136, "300 K": 0.137, "400 K": 0.139, "500 K": 0.14, "600 K": 0.14}}, "dielectric_response": {"method": "Perturbation theory in r²SCAN+rVV10 by our DFT code, on one shifted k-point, with the ions' part from the harmonic modes at Γ. One soft mode can dominate that part in a cell.", "known_error": "These weren't checked against measurements, and defect levels in a quenched cell's gap can inflate them. In 99 chalcogenide cells the electronic constant was a median 6% above that of a method in VASP, and the static one 9%.", "electronic_dielectric_constant": 5.39, "static_dielectric_constant": 6.78, "mean_born_charges_e": {"Ge": 2.27, "P": 1.08, "Se": -1.02, "Si": 2.33}}, "run_times": ["r²SCAN+rVV10 relaxation, perturbation theory with a field and Allen–Feldman sums in our DFT code (100 atoms): 1,101 s on 16 vCPUs (AMD EPYC)."]}